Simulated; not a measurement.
{"formula": "RbNaRuO4", "space_group": "P2_1/m", "property": "relaxed structure and formation energy", "method": {"name": "r²SCAN", "program": "dft", "known_error": "On oxides and halides in our tests, it missed measured formation enthalpies by 0.07 eV per atom and volumes by 1% on average. Its competing phases and elements may have used any of our builds. Put on one zero, their energies agreed within 0.13 meV per atom in nine of ten, but about one magnetic run in fifty ended in another state."}, "notes": ["A learned potential took the relaxation's first steps, and DFT finished it. No distortion of lower symmetry was looked for, except any that an order of spins or orbitals brings, so the crystal may be unstable against one.", "The hull is built from a list of measured and predicted phases of these elements, in the same method. Most of those were relaxed by a learned potential and then loosely by DFT, which in a few left the potential's cell as it was.", "In our tests the cohesive energies of 22 transition metals missed by 0.4 eV per atom on average, and a compound carries its elements' errors in proportion.", "A label such as O1 counts that element's sites, in the structure's order.", "The formation energy is relative to bcc Rb, bcc Na, hcp Ru and O₂ molecules.", "Our list of phases has no other structure of this formula, so none was compared.", "Its gap is called direct or indirect in the zone of the magnetic cell, which is twice as large as the crystal's primitive cell and folds its bands.", "The calculation leaves out spin–orbit coupling, which is strong on Ru, and can change or remove the moments, and with them the order and any gap.", "r²SCAN can choose the wrong magnetic order, or give one to a crystal that really has none."], "caution": "Some of these results are doubtful; see the notes after them.", "structure": {"cell": {"a": 6.01, "b": 6.004, "c": 7.419, "beta": 106.86}, "sites": [["Rb", "2e", 0.2269, 0.25, 0.4456], ["Na", "2e", 0.3107, 0.25, 0.9621], ["Ru", "2e", 0.7666, 0.25, 0.8415], ["O", "2e", 0.9289, 0.25, 0.6771], ["O", "2e", 0.9527, 0.25, 0.0724], ["O", "4f", 0.4341, 0.5236, 0.1983]], "relaxed_in": "r²SCAN", "before_relaxation": {"source": "a calculated one from the Alexandria database", "space_group": "P2_1/m", "cell": {"a": 6.124, "b": 6.223, "c": 7.5, "beta": 106.67}, "sites": [["Rb", "2e", 0.2241, 0.25, 0.4434], ["Na", "2e", 0.3139, 0.25, 0.9695], ["Ru", "2e", 0.767, 0.25, 0.8392], ["O", "2e", 0.9326, 0.25, 0.6767], ["O", "2e", 0.9509, 0.25, 0.071], ["O", "4f", 0.4311, 0.5268, 0.1998]]}}, "values": {"formation_energy_eV_per_atom": -1.413, "energy_above_hull_meV_per_atom": 59, "cohesive_energy_eV_per_atom": 4.2, "band_gap_eV": 1.31, "gap_is_direct": true, "least_direct_gap_eV": 1.31, "density_g_per_cm3": 3.55, "volume_Å3_per_atom": 18.3, "magnetic_order": "antiferromagnetic", "kind_of_order_is_decided_in_this_method": true, "net_moment_μB_per_formula_unit": 0.0, "dimensions_of_bonding": 3, "is_polar": false, "nearest_neighbours_Å": {"Ru–O": 1.75, "Na–O": 2.36, "Rb–O": 2.78}, "neighbours": {"Rb": "8 O at 2.78 to 3.20 Å", "Na": "6 O at 2.36 to 2.63 Å [distorted NaO₆ trigonal prism]", "Ru": "4 O (1 at 1.75, 1 at 1.77 and 2 at 1.78 Å) [RuO₄ tetrahedron, angles 99 to 112°]", "O1": "1 Ru at 1.77 Å, 1 Na at 2.63 Å and 3 Rb (1 at 2.82 and 2 at 3.20 Å)", "O2": "1 Ru at 1.75 Å, 1 Na at 2.51 Å and 1 Rb at 2.78 Å", "O3": "1 Ru at 1.78 Å, 2 Na at 2.36 and 2.58 Å and 2 Rb at 2.99 and 3.14 Å"}, "shortest_distances_of_other_pairs_Å": {"Na–Ru": 3.12, "Rb–Ru": 3.69, "Na–Na": 3.71, "Rb–Na": 3.72}, "lowest_mixture_of_other_formulas": [{"formula": "Na2RuO4", "space_group": "P2_1/c", "share_of_atoms": 0.5, "formation_energy_eV_per_atom": -1.469, "structure_is_from": "the Materials Project"}, {"formula": "Rb2RuO4", "space_group": "Pnma", "share_of_atoms": 0.5, "formation_energy_eV_per_atom": -1.476, "structure_is_from": "the Materials Project"}], "energy_above_that_mixture_meV_per_atom": 59}, "notes_on_the_results": {"notes": ["Through its 6 O, Na shares edges with 2 Na and 2 Ru, and corners with 2 Ru. Through its 4 O, Ru shares edges with 2 Na, and corners with 2 Na. That count leaves out Rb.", "Without a U, the gap in r²SCAN of a compound with moments on an open d shell can be several times too narrow."]}, "run_times": {"relaxation_and_ground_state": ["The learned potential PET-MAD, first guess at the structure, which DFT may not use (14 atoms): 12 s on 4 vCPUs (Intel Xeon).", "r²SCAN single point, 12 runs: from 8 s (14 atoms, 24 k-points, light settings) to 27 s (28 atoms, 12 k-points, spin-polarised, light settings) on 4 vCPUs, summing to 3.8 min.", "r²SCAN single point, 8 runs (spin-polarised): from 6 s (28 atoms, 12 k-points, light settings) to 38 s (28 atoms, 72 k-points) on 16 vCPUs, summing to 2.3 min.", "r²SCAN relaxation (14 atoms, 36 k-points, spin-polarised, 6 steps): 10 s on 16 vCPUs (Intel Xeon).", "r²SCAN single point with band energies, 2 runs (28 atoms, 72 k-points, spin-polarised): 41 s (bands at 42 k-points) and 92 s (bands at 117 k-points) on 16 vCPUs (Intel Xeon).", "Together these used 90 vCPU-minutes."]}}